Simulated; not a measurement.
{"formula": "RbUO2(NO3)3", "space_group": "R-3c", "property": "large polarons", "method": {"name": "r²SCAN, by Fröhlich's model and Feynman's solution of it, from the band masses, the Born charges and the vibrations at Γ", "program": "dft", "known_error": "In our tests on six simple semiconductors and halides, the electrons' coupling lay within 20% of the value that follows from measurements in five (listed by Devreese, arXiv:cond-mat/0004497) and was half of it in CuCl (whose measured phonon we took from memory), and holes, edges of d or f bands and compounds of Pb, Bi or Po weren't tested."}, "notes": ["Spin–orbit coupling is left out. Where an edge is made of the levels of U, other than s levels, it can change that carrier's mass severalfold, and the other values change with the mass.", "Here k is in the reciprocal vectors of the cell that is given.", "The remaining notes are on the crystal's structure and ground state.", "Where empty 5f levels set the gap, that in r²SCAN can be far narrower than a hybrid functional's, and we haven't tested it against measurement.", "With spin–orbit coupling a gap in r²SCAN is usually too narrow, so it needn't be nearer the real one than the gap without."], "values": {"electron_frohlich_coupling": null, "electron_polaron_binding_meV": null, "electron_polaron_mass_m_e": null, "hole_frohlich_coupling": null, "hole_polaron_binding_meV": null, "hole_polaron_mass_m_e": null, "mean_longitudinal_polar_phonon_meV": 26}, "structure": {"cell": {"a": 9.425, "c": 18.851}, "sites": [["Rb", "6b", 0, 0, 0], ["U", "6a", 0, 0, 0.25], ["N", "18e", 0.3096, 0, 0.25], ["O", "12c", 0, 0, 0.1563], ["O", "18e", 0.4381, 0, 0.25], ["O", "36f", 0.0302, 0.4951, 0.911]], "relaxed_in": "r²SCAN", "starting_structure": "a measured one from the Crystallography Open Database"}, "ground_state": {"method": "r²SCAN", "program": "dft", "energy_above_hull_meV_per_atom": 0, "magnetic_order": "none"}, "notes_on_the_results": {"notes": ["ε∞ is 2.49 and ε₀ is 4.64, and 1/ε∞ − 1/ε₀, as a mean over directions, is 0.187. The longitudinal polar modes that screen most lie between 8 and 162 meV. One mean stands for them only roughly.", "Electrons, at the zone-boundary point k = (0.5, 0, 0.5): their bands are flat in some direction, so they have no mass, and the model doesn't apply.", "Holes, at Γ: their bands are flat in some direction, so they have no mass, and the model doesn't apply."]}, "run_times": {"this_property": ["r²SCAN DFPT Γ-point phonons, permittivity and Born charges with their ground state (32 atoms, 3×3×3 k-mesh): 9.7 min on 16 vCPUs (AMD EPYC).", "r²SCAN single point with band energies, 2 runs (32 atoms, 3×3×3 k-mesh): 17 s (bands at 56 k-points) and 30 s (bands at 98 k-points) on 16 vCPUs (AMD EPYC).", "Together these used 2.8 vCPU-hours."]}}